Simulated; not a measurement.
{"formula": "Sc7AsS5", "space_group": "Cmcm", "property": "surface energy and work function", "of": {"face": "(1 3 0)", "termination": "ScAs (out of Sc3As), with 2 Sc (out of Sc3As) at 0.38 Å and 2 S at 0.63 Å beneath it as cut"}, "method": {"name": "r²SCAN on a slab", "program": "dft", "known_error": "In our r²SCAN tests on four faces of Fe and Ni, work functions were 0.25 to 1.0 eV too low, and Fe's mean surface energy matched measurement; other magnets' are untested."}, "notes": ["The slab was started in the crystal's magnetic order, and no other was tried at the face.", "The surface stress is rough: in our test on one face of a metal, it went from 0.8 to 1.9 N/m with the mesh and the thickness.", "The cut isn't flat, but goes round some atoms.", "The slab is bare and stoichiometric. A learned potential (PET-OMat) chose its cut and starting positions, from which r²SCAN relaxed it. A reconstruction may have been missed, and no other thickness was tried."], "caution": "The crystal's structure or ground state is in some doubt; see the notes after the results.", "values": {"surface_energy_J_per_m2": 0.76, "work_function_eV": 2.93, "tensile_surface_stress_averaged_over_directions_N_per_m": 1.5, "outer_atoms_move_out_from_slab_middle_A": {"As": 0.0, "Sc": -0.33}}, "structure": {"cell": {"a": 3.677, "b": 12.081, "c": 21.569}, "sites": [["Sc", "4c", 0, 0.4693, 0.25], ["Sc", "8f", 0, 0.0937, 0.6166], ["Sc", "8f", 0, 0.1853, 0.1782], ["Sc", "8f", 0, 0.3609, 0.5377], ["As", "4c", 0, 0.8072, 0.25], ["S", "4a", 0, 0, 0], ["S", "8f", 0, 0.2764, 0.0725], ["S", "8f", 0, 0.4511, 0.6436]], "relaxed_in": "r²SCAN", "starting_structure": "a calculated one from the Alexandria database", "slab": {"atoms": 104, "thickness_A": 10.9, "surface_cell": {"a": 8.18, "b": 21.57, "gamma": 90.0}}}, "ground_state": {"method": "r²SCAN", "program": "dft", "energy_above_hull_meV_per_atom": 9, "magnetic_order": "ferromagnetic", "kind_of_order_is_decided_in_this_method": false}, "notes_on_the_results": {"notes": ["The cut breaks 22.7 Sc–Sc (3.50 to 3.68 Å), 11.3 Sc–S (2.58 to 2.62 Å) and 3.4 Sc–As (2.69 to 2.82 Å) bonds per nm², for the two new faces together.", "The remaining notes are on the crystal's structure and ground state.", "The magnetic order is undecided, since a rougher run with opposed spins, which are slight within the atomic spheres, ended near or below parallel spins and wasn't followed up. DFT often gives a metal weak moments that the real one lacks, so this one's may not be real."]}, "run_times": {"this_property": ["The learned potential PET-OMat, first guess at the structure, which DFT may not use (26 atoms): 9 s on 4 vCPUs (AMD EPYC).", "The learned potential PET-OMat, screening and relaxations of candidate slabs, 4 runs: from 67 s (at most 96 atoms, 1 face) to 2.6 min (at most 96 atoms, 7 faces) on 16 vCPUs (AMD EPYC), summing to 7.4 min.", "r²SCAN relaxation in a fixed cell, 8 runs (spin-polarised, cell with vacuum): from 3.3 min (26 atoms, 60 k-points, 5 steps) to 13 min (52 atoms, 20 k-points, 10 steps) on 16 vCPUs (AMD EPYC), summing to 52 min.", "r²SCAN single point, 13 runs (spin-polarised): from 2.8 min (52 atoms, 45 k-points, cell with vacuum) to 20 min (52 atoms, 72 k-points, cell with vacuum) on 16 vCPUs (AMD EPYC), summing to 80 min.", "Together these used 37 vCPU-hours.", "These runs were for 8 cuts of its faces together."]}}